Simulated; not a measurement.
{"formula": "Sc2TeO6", "space_group": "P4_2/mnm", "property": "point defect", "of": {"defect": "Mg on Sc's site"}, "method": {"name": "HSE06 supercell at one k-point, with the atoms held where r²SCAN left them after a search in PBEsol, and corrected for its size", "program": "VASP 6.6.1, with our DFT code for the band gap and the permittivities, and pydefect 0.10.1 for the correction", "known_error": "Only two deep acceptors' levels were checked, which were 0.06 and 0.13 eV deeper than measured; it binds localised holes less deeply than our study in r²SCAN, by up to 2 eV in the widest gaps."}, "notes": ["Charges from +1 to −1 were calculated, in a supercell of 72 atoms whose images lie 9.5 Å apart. There, at one mean-value k-point, away from Γ, VASP relaxed nine defect structures with PBEsol, and then, with r²SCAN, the best at each charge that the defect held. A relaxation stops, often at its first step in the second functional, once it is predicted to gain under 4 meV more in the first or 8 meV in the second, and that gain is counted. One that runs out of steps may have up to 50 meV left. The size correction (after Kumagai and Oba) uses a static permittivity of 14.7 to 15.6 by axis.", "Only the nearest neighbours are listed, so longer bonds may be left out.", "The remaining notes are on the crystal's structure and ground state.", "The gap in r²SCAN is typically 20 to 30% too narrow, by our tests."], "caution": "Some of these results are doubtful; see the notes after them.", "structure": {"cell": {"a": 4.739, "c": 9.46}, "sites": [["Sc", "4e", 0, 0, 0.3351], ["Te", "2a", 0, 0, 0], ["O", "4f", 0.2889, 0.2889, 0], ["O", "8j", 0.3117, 0.3117, 0.3463]], "relaxed_in": "r²SCAN", "starting_structure": "a calculated one from the Alexandria database"}, "values": {"host_band_gap_eV": 4.35, "stable_charges": [0, -1], "further_charges_may_be_stable": true, "transition_levels": [{"charges": "0/-1", "above_valence_band_eV": null, "below_conduction_band_eV": null}]}, "ground_state": {"method": "r²SCAN", "program": "our DFT code", "energy_above_hull_meV_per_atom": 11, "magnetic_order": "none"}, "notes_on_the_results": {"notes": ["VASP then ran HSE06 on two of the defect's structures and on the perfect cell, with the atoms held. Those are the states that were stable in r²SCAN or might become so, and the hybrid hasn't tested any other charge. The valence-band top is the perfect cell's highest level, moved by r²SCAN's step from its k-point to the true top, and the gap of 4.3 eV is HSE06's by our DFT code. These values leave out spin–orbit coupling, which hardly changes the ground state's gap.", "As the Fermi level rises through the gap, the defect's charge goes from 0 to −1. (0/−1) isn't settled: at a charge of 0, the study in r²SCAN, with self-interaction taken out, traps its hole, and the hybrid binds it less than that study does, and by under 0.6 eV if at all, on a structure from that study. It isn't known whether the defect can turn positive.", "Counting from the valence-band top, the study from r²SCAN's energies, in the same gap, has (0/−1) at 0.81 eV. That study's energy at a charge of 0 isn't plain r²SCAN's, whose self-interaction tends to spread a carrier. The trapped hole's energy is taken from its orbital, as calculated in the same structure without that carrier.", "At a charge of −1, it has 6 O at 2.09 to 2.13 Å, where Sc had 6 O at 2.09 to 2.13 Å.", "With self-interaction taken out, the study in r²SCAN traps a hole 0.81 eV from the valence-band top, at a charge of 0. Methods can differ by half an eV or more on such a carrier, even on one structure.", "These further numbers aren't settled. A state at a charge of 0 isn't counted, since a carrier is bound less than in r²SCAN with its self-interaction taken out. If it is counted, then by HSE06's own states, at 0 and −1, (0/−1) lies 0.45 eV above the valence-band top.", "No starting structure put a second hole into the first one's distortion, so a state with two may lie lower than any here, which would deepen its level or add one.", "HSE06 often makes so wide a gap too narrow, by a few tenths of an eV or, in the widest, by over 2 eV, so levels may lie further from one edge or both than is given, and one just inside the true gap may be missed.", "The remaining notes are on the crystal's structure and ground state.", "The crystal lies 11 meV per atom above another structure of this formula, one from the Materials Project in space group P321."]}, "run_times": {"this_property": ["Our DFT code, r²SCAN single point (18 atoms, 75 k-points): 12 s on 4 vCPUs (Intel Xeon).", "Our DFT code, HSE06 single point with band energies (18 atoms, 32 k-points, bands at 1 k-point): 21 s on 16 vCPUs (AMD EPYC).", "Our DFT code, r²SCAN single point with band energies (18 atoms, 108 k-points, bands at 4 k-points): 21 s on 4 vCPUs (Intel Xeon).", "Our DFT code, r²SCAN DFPT Γ-point phonons, permittivity and Born charges with their ground state (18 atoms, 75 k-points, further k-points of its own for the field's response): 21 s on 16 vCPUs (AMD EPYC).", "pydefect, finite-size charge corrections, 16 runs: 1 to 3 s each on 4 vCPUs (AMD EPYC), summing to 37 s.", "Its runs, timed or not, include those on the perfect crystal, and the semilocal search for the defect's structures."]}}